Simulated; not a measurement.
{"formula": "Ge3SbTe6", "space_group": "P2_1/m", "property": "Bader charges", "method": {"name": "r²SCAN+rVV10, with Bader's analysis of the density", "program": "our DFT code", "known_error": "In our tests on over 100 crystals, our DFT code's and VASP's mean charges of an element differed by 0.01 e in the median, and by about 0.3 e at most, in perchlorates, where our DFT code's match a calculation with all the electrons."}, "notes": ["Sites are numbered by element in the order of the structure's list, and are given only where an element's atoms differ by 0.05 e or more.", "A Bader charge is not an oxidation state: in a salt it's usually smaller, and in an alloy it also counts how the atoms share the space.", "Our own script averages the atoms' charges, and gives any maximum of the density on a bond between two like atoms of a non-metal or metalloid to those atoms.", "Electrons between the atoms, as in an electride, count as an atom's unless the density has a maximum there.", "The values leave out spin–orbit coupling."], "caution": "The crystal's structure or ground state is in some doubt; see the notes after the results.", "structure": {"cell": {"a": 13.236, "b": 4.148, "c": 12.847, "beta": 122.54}, "sites": [["Ge", "2e", -0.0117, 0.25, 0.1563], ["Ge", "2e", 0.356, 0.25, 0.9213], ["Ge", "2e", 0.7966, 0.25, 0.5316], ["Sb", "2e", 0.3715, 0.25, 0.3204], ["Te", "2e", 0.1648, 0.25, 0.9607], ["Te", "2e", 0.3862, 0.25, 0.55], ["Te", "2e", 0.5542, 0.25, 0.8988], ["Te", "2e", 0.7492, 0.25, 0.2796], ["Te", "2e", 0.8102, 0.25, 0.776], ["Te", "2e", 1.0013, 0.25, 0.3717]], "relaxed_in": "r²SCAN+rVV10", "starting_structure": "a calculated one from the Alexandria database"}, "values": {"mean_charges_e": {"Ge": 0.4, "Sb": 0.48, "Te": -0.28}, "charges_of_unlike_sites_e": {"Ge1": 0.33, "Ge2": 0.46, "Ge3": 0.42, "Te1": -0.29, "Te2": -0.34, "Te3": -0.37, "Te4": -0.2, "Te5": -0.3, "Te6": -0.19}, "mean_basin_volumes_Å3": {"Ge": 20.2, "Sb": 28.2, "Te": 34.8}}, "ground_state": {"method": "r²SCAN+rVV10", "program": "our DFT code", "energy_above_hull_meV_per_atom": 97, "magnetic_order": "none"}, "notes_on_the_results": {"notes": ["The remaining notes are on the crystal's structure and ground state.", "The crystal's relaxation moved far from the starting structure."]}, "run_times": {"this_property": ["Our DFT code, r²SCAN+rVV10 single point with Bader charges (20 atoms, 168 k-points): 65 s on 16 vCPUs (Intel Xeon)."]}}